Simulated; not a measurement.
{"formula": "YZnAsO", "space_group": "P4/nmm", "property": "pair of antisites", "of": {"defect": "Y and Zn on each other's sites", "charge": 0}, "method": {"name": "r²SCAN supercell, relaxed in a fixed cell", "program": "dft", "known_error": "It wasn't checked against measurement; in our tests larger cells changed it by up to 0.52 eV, and may change it by more where the two atoms aren't neighbours or leave their sites."}, "notes": ["Two nearby atoms of unlike elements, from among As, Y and Zn, were exchanged in a supercell of 64 atoms that repeats every 11.1 Å, and all atoms were relaxed in the fixed cell.", "Only the neutral defect was calculated, though in a crystal with a gap a charged one may cost less.", "The remaining notes are on the crystal's structure and ground state.", "The gap in r²SCAN is typically 20 to 30% too narrow, by our tests."], "values": {"energy_to_exchange_two_nearby_atoms_eV": 4.53}, "structure": {"origin_choice": 2, "cell": {"a": 3.938, "c": 8.88}, "sites": [["Y", "2c", 0.25, 0.25, 0.3783], ["Zn", "2a", 0.75, 0.25, 0], ["As", "2c", 0.25, 0.25, 0.8197], ["O", "2b", 0.75, 0.25, 0.5]], "relaxed_in": "r²SCAN", "starting_structure": "a calculated one from the Materials Project"}, "ground_state": {"method": "r²SCAN", "program": "dft", "energy_above_hull_meV_per_atom": 0, "magnetic_order": "none"}, "notes_on_the_results": {"notes": ["The cheapest pair that stays exchanged is Y–Zn (3.89 Å), whose exchange takes 4.53 eV.", "The mean distance to the atoms that were nearest to each site goes from 2.25 to 2.02 Å with Zn on Y's site (4 O) and from 2.66 to 2.80 Å with Y on Zn's site (4 Zn and 4 As, which end at 2.65 to 2.95 Å). The only distance that shortens by 0.4 Å or more, to under 3.6 Å, is As–Zn, from 3.92 to 3.25 Å. One Zn atom moves by 0.7 Å.", "The crystal's gap in r²SCAN is 1.61 eV, and the swap leaves no level deep in it, and no free electrons or holes. Its empty levels lie down to about 0.2 eV under the conduction band.", "A learned potential (PET-OMat) gave DFT its first guesses, and found no other low minimum by pushing the atoms around this pair, leaving aside any in which it goes back. Also relaxed: As–Zn (4.68 Å), 0.93 eV higher. As–Zn (2.54 Å) doesn't count, since on relaxing one of the two atoms goes back to its own site. But the exchange of As–Zn (2.54 Å) then leaves another defect, with an atom of Zn 1.5 Å from the nearest Zn site. That takes only about 3.1 eV, on the relaxation's k-points and with no further check, so the crystal may disorder more easily than its swap suggests. A further pair was relaxed only with that potential, which puts As–Y (3.29 Å) higher, though it can misrank them."]}, "run_times": {"this_property": ["The learned potential PET-OMat, relaxations of a supercell with an antisite pair, 2 runs (64 atoms): 37 s (1 defect position) and 47 s (3 defect positions) on 16 vCPUs (AMD EPYC).", "r²SCAN relaxation in a fixed cell, 5 runs (64 atoms, 2×2×2 k-mesh): from 28 s (5 steps) to 63 s (16 steps) on 16 vCPUs (AMD EPYC), summing to 3.3 min.", "r²SCAN single point, 8 runs (64 atoms): from 30 s (16 k-points) to 50 s (2×2×2 k-mesh, spin-polarised) on 16 vCPUs (AMD EPYC), summing to 4.8 min.", "r²SCAN single point (8 atoms, 128 k-points): 5 s on 4 vCPUs (AMD EPYC).", "r²SCAN single point (8 atoms, 64 k-points): 6 s on 4 vCPUs (AMD EPYC).", "Together these used 2.5 vCPU-hours.", "Its runs, timed or not, include those on the perfect crystal."]}}